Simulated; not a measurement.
{"series": "on several surfaces: first SiMe₃Cl dissociates at its bond to Cl; and in this step the two parts join again and leave", "what_changes": "the surface", "about": "These values are gathered from the members' own records, and the series may have further members that aren't given here. A pair of members is compared in the methods that have both. The methods disagree on it if two put it in opposite orders, each by more than any stated margin, and it's otherwise too close to tell if one is within that margin. Signs are counted likewise. A percentage is null where the mean size is within the margin. Agreement between methods doesn't show that they're right.", "quantities": [{"quantity": "the barrier from the lowest earlier minimum on the surface to the saddle, in eV", "methods_and_checks": [{"for": ["bare Al(111)", "bare Cu(111)", "bare Ir(111)", "bare Mo(110)", "bare Pt(111)", "bare Ru(0001)", "bare Ta(110)", "bare W(110)"], "about": "Plane-wave PAW DFT on slabs in the DFT code, with no zero-point terms. A learned potential proposed the structures, r²SCAN+rVV10 converged them, and any other method is a single point on those. This sort of step hasn't been checked against measurements. Where 17 of our saddles' energies from the gas were set against experiments, mostly for small molecules on silicon and metals, r²SCAN+rVV10 was off by 0.38 eV on average (70% of their mean size), and too low in 16. On the same structures the error was 0.30 eV (55%) in rev-vdW-DF2, 0.28 eV (51%) in RPBE. RPBE has no dispersion term, so can put a state that dispersion binds, as it does a large adsorbed molecule, far too high. The methods' agreement is therefore also counted without it."}, {"for": ["bare Co(0001)", "bare Rh(111)"], "about": "Plane-wave PAW DFT on slabs in the DFT code, with no zero-point terms. A learned potential proposed the structures, r²SCAN+rVV10 converged them, and any other method is a single point on those. This sort of step hasn't been checked against measurements. Where 17 of our saddles' energies from the gas were set against experiments, mostly for small molecules on silicon and metals, r²SCAN+rVV10 was off by 0.38 eV on average (70% of their mean size), and too low in 16. On the same structures the error was 0.30 eV (55%) in rev-vdW-DF2, 0.28 eV (51%) in RPBE. The methods' agreement is therefore also counted without them."}], "members": [{"member": "bare Al(111)", "r²SCAN+rVV10": 1.25, "rev-vdW-DF2": 1.21, "RPBE": 1.17}, {"member": "bare Co(0001)", "r²SCAN+rVV10": 1.56, "rev-vdW-DF2": 1.44, "RPBE": 1.21}, {"member": "bare Cu(111)", "r²SCAN+rVV10": 1.44, "rev-vdW-DF2": 1.19, "RPBE": 1.0}, {"member": "bare Ir(111)", "r²SCAN+rVV10": 1.58, "rev-vdW-DF2": 1.37, "RPBE": 1.14}, {"member": "bare Mo(110)", "r²SCAN+rVV10": 2.38, "rev-vdW-DF2": 2.13, "RPBE": 1.76}, {"member": "bare Pt(111)", "note": "Its own record lists a doubt.", "r²SCAN+rVV10": 1.5, "rev-vdW-DF2": 1.26, "RPBE": 1.08}, {"member": "bare Rh(111)", "note": "Its own record lists a doubt.", "r²SCAN+rVV10": 1.75, "rev-vdW-DF2": 1.58, "RPBE": 1.49}, {"member": "bare Ru(0001)", "note": "Its own record lists a doubt.", "r²SCAN+rVV10": 2.08, "rev-vdW-DF2": 1.83, "RPBE": 1.4}, {"member": "bare Ta(110)", "r²SCAN+rVV10": 2.34, "rev-vdW-DF2": 1.98, "RPBE": 1.69}, {"member": "bare W(110)", "note": "Its own record lists a doubt.", "r²SCAN+rVV10": 2.28, "rev-vdW-DF2": 1.99, "RPBE": 1.65}], "agreement": {"margin": 0.03, "rev-vdW-DF2 against r²SCAN+rVV10": {"on_each_member's_sign": {"agree": 10, "disagree": 0}, "on_each_pair's_order": {"agree": 42, "disagree": 0, "too_close_to_tell": 3}, "mean_difference": -0.218, "mean_absolute_difference_as_percent_of_the_mean_size": 12.0, "mean_absolute_difference_in_changes_between_members_as_percent_of_their_mean_size": 20.8}, "RPBE against r²SCAN+rVV10": {"on_each_member's_sign": {"agree": 10, "disagree": 0}, "on_each_pair's_order": {"agree": 40, "disagree": 3, "too_close_to_tell": 2}, "mean_difference": -0.457, "mean_absolute_difference_as_percent_of_the_mean_size": 25.2, "mean_absolute_difference_in_changes_between_members_as_percent_of_their_mean_size": 45.8}}}, {"quantity": "the largest rise on the whole way from the reactants to the products, any desorption included, in eV", "methods_and_checks": [{"for": ["bare Al(111)", "bare Cu(111)", "bare Ir(111)", "bare Mo(110)", "bare Pt(111)", "bare Ru(0001)", "bare Ta(110)", "bare W(110)"], "about": "Plane-wave PAW DFT on slabs in the DFT code, with no zero-point terms. A learned potential proposed the structures, r²SCAN+rVV10 converged them, and any other method is a single point on those. This sort of step hasn't been checked against measurements. Where 17 of our saddles' energies from the gas were set against experiments, mostly for small molecules on silicon and metals, r²SCAN+rVV10 was off by 0.38 eV on average (70% of their mean size), and too low in 16. On the same structures the error was 0.30 eV (55%) in rev-vdW-DF2, 0.28 eV (51%) in RPBE. RPBE has no dispersion term, so can put a state that dispersion binds, as it does a large adsorbed molecule, far too high. The methods' agreement is therefore also counted without it."}, {"for": ["bare Co(0001)", "bare Rh(111)"], "about": "Plane-wave PAW DFT on slabs in the DFT code, with no zero-point terms. A learned potential proposed the structures, r²SCAN+rVV10 converged them, and any other method is a single point on those. This sort of step hasn't been checked against measurements. Where 17 of our saddles' energies from the gas were set against experiments, mostly for small molecules on silicon and metals, r²SCAN+rVV10 was off by 0.38 eV on average (70% of their mean size), and too low in 16. On the same structures the error was 0.30 eV (55%) in rev-vdW-DF2, 0.28 eV (51%) in RPBE. The methods' agreement is therefore also counted without them."}], "members": [{"member": "bare Al(111)", "r²SCAN+rVV10": 1.25, "rev-vdW-DF2": 1.21, "RPBE": 1.17}, {"member": "bare Co(0001)", "r²SCAN+rVV10": 1.67, "rev-vdW-DF2": 1.44, "RPBE": 1.21}, {"member": "bare Cu(111)", "r²SCAN+rVV10": 1.44, "rev-vdW-DF2": 1.19, "RPBE": 1.0}, {"member": "bare Ir(111)", "r²SCAN+rVV10": 1.58, "rev-vdW-DF2": 1.37, "RPBE": 1.14}, {"member": "bare Mo(110)", "r²SCAN+rVV10": 2.65, "rev-vdW-DF2": 2.35, "RPBE": 1.76}, {"member": "bare Pt(111)", "note": "Its own record lists a doubt.", "r²SCAN+rVV10": 1.5, "rev-vdW-DF2": 1.26, "RPBE": 1.08}, {"member": "bare Rh(111)", "note": "Its own record lists a doubt.", "r²SCAN+rVV10": 1.88, "rev-vdW-DF2": 1.58, "RPBE": 1.49}, {"member": "bare Ru(0001)", "note": "Its own record lists a doubt.", "r²SCAN+rVV10": 2.32, "rev-vdW-DF2": 1.9, "RPBE": 1.4}, {"member": "bare Ta(110)", "r²SCAN+rVV10": 3.05, "rev-vdW-DF2": 2.49, "RPBE": 1.69}, {"member": "bare W(110)", "note": "Its own record lists a doubt.", "r²SCAN+rVV10": 2.62, "rev-vdW-DF2": 2.19, "RPBE": 1.65}], "agreement": {"margin": 0.03, "rev-vdW-DF2 against r²SCAN+rVV10": {"on_each_member's_sign": {"agree": 10, "disagree": 0}, "on_each_pair's_order": {"agree": 43, "disagree": 0, "too_close_to_tell": 2}, "mean_difference": -0.298, "mean_absolute_difference_as_percent_of_the_mean_size": 14.9, "mean_absolute_difference_in_changes_between_members_as_percent_of_their_mean_size": 22.6}, "RPBE against r²SCAN+rVV10": {"on_each_member's_sign": {"agree": 10, "disagree": 0}, "on_each_pair's_order": {"agree": 39, "disagree": 4, "too_close_to_tell": 2}, "mean_difference": -0.637, "mean_absolute_difference_as_percent_of_the_mean_size": 31.9, "mean_absolute_difference_in_changes_between_members_as_percent_of_their_mean_size": 59.5}}}, {"quantity": "the reaction energy, in eV", "methods_and_checks": [{"for": ["bare Al(111)", "bare Cu(111)", "bare Ir(111)", "bare Mo(110)", "bare Pt(111)", "bare Ru(0001)", "bare Ta(110)", "bare W(110)"], "about": "Plane-wave PAW DFT on slabs in the DFT code, with no zero-point terms. A learned potential proposed the structures, r²SCAN+rVV10 converged them, and any other method is a single point on those. This sort of step hasn't been checked against measurements. Where 17 of our saddles' energies from the gas were set against experiments, mostly for small molecules on silicon and metals, r²SCAN+rVV10 was off by 0.38 eV on average (70% of their mean size), and too low in 16. On the same structures the error was 0.30 eV (55%) in rev-vdW-DF2, 0.28 eV (51%) in RPBE. RPBE has no dispersion term, so can put a state that dispersion binds, as it does a large adsorbed molecule, far too high. The methods' agreement is therefore also counted without it."}, {"for": ["bare Co(0001)", "bare Rh(111)"], "about": "Plane-wave PAW DFT on slabs in the DFT code, with no zero-point terms. A learned potential proposed the structures, r²SCAN+rVV10 converged them, and any other method is a single point on those. This sort of step hasn't been checked against measurements. Where 17 of our saddles' energies from the gas were set against experiments, mostly for small molecules on silicon and metals, r²SCAN+rVV10 was off by 0.38 eV on average (70% of their mean size), and too low in 16. On the same structures the error was 0.30 eV (55%) in rev-vdW-DF2, 0.28 eV (51%) in RPBE. The methods' agreement is therefore also counted without them."}], "members": [{"member": "bare Al(111)", "r²SCAN+rVV10": 0.49, "rev-vdW-DF2": 0.63, "RPBE": -0.28}, {"member": "bare Co(0001)", "r²SCAN+rVV10": 1.67, "rev-vdW-DF2": 1.34, "RPBE": -0.12}, {"member": "bare Cu(111)", "r²SCAN+rVV10": 1.04, "rev-vdW-DF2": 0.59, "RPBE": -0.79}, {"member": "bare Ir(111)", "r²SCAN+rVV10": 1.45, "rev-vdW-DF2": 1.1, "RPBE": -0.41}, {"member": "bare Mo(110)", "r²SCAN+rVV10": 2.65, "rev-vdW-DF2": 2.35, "RPBE": 0.82}, {"member": "bare Pt(111)", "note": "Its own record lists a doubt.", "r²SCAN+rVV10": 1.49, "rev-vdW-DF2": 1.06, "RPBE": -0.49}, {"member": "bare Rh(111)", "note": "Its own record lists a doubt.", "r²SCAN+rVV10": 1.88, "rev-vdW-DF2": 1.51, "RPBE": -0.05}, {"member": "bare Ru(0001)", "note": "Its own record lists a doubt.", "r²SCAN+rVV10": 2.32, "rev-vdW-DF2": 1.9, "RPBE": 0.15}, {"member": "bare Ta(110)", "r²SCAN+rVV10": 3.05, "rev-vdW-DF2": 2.49, "RPBE": 1.15}, {"member": "bare W(110)", "note": "Its own record lists a doubt.", "r²SCAN+rVV10": 2.62, "rev-vdW-DF2": 2.19, "RPBE": 0.65}], "agreement": {"margin": 0.03, "rev-vdW-DF2 against r²SCAN+rVV10": {"on_each_member's_sign": {"agree": 10, "disagree": 0}, "on_each_pair's_order": {"agree": 42, "disagree": 2, "too_close_to_tell": 1}, "mean_difference": -0.35, "mean_absolute_difference_as_percent_of_the_mean_size": 20.3, "mean_absolute_difference_in_changes_between_members_as_percent_of_their_mean_size": 19.0}, "RPBE against r²SCAN+rVV10": {"on_each_member's_sign": {"agree": 4, "disagree": 6}, "on_each_pair's_order": {"agree": 40, "disagree": 4, "too_close_to_tell": 1}, "mean_difference": -1.8, "mean_absolute_difference_as_percent_of_the_mean_size": 96.6, "mean_absolute_difference_in_changes_between_members_as_percent_of_their_mean_size": 34.9}}}]}